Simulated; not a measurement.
{"formula": "Li4PdSbO6", "space_group": "C2", "property": "relaxed structure and formation energy", "method": {"name": "r²SCAN", "program": "dft", "known_error": "On oxides and halides in our tests, it missed measured formation enthalpies by 0.07 eV per atom and volumes by 1% on average. Its competing phases and elements may have used any of our builds. Put on one zero, their energies agreed within 0.13 meV per atom in nine of ten, but about one magnetic run in fifty ended in another state."}, "notes": ["A learned potential took the relaxation's first steps, and DFT finished it. No distortion of lower symmetry was looked for, except any that an order of spins or orbitals brings, so the crystal may be unstable against one.", "The values with spin–orbit coupling rest on a further run, with no atom moved and the spins started along c. All the others leave it out.", "The hull is built from a list of measured and predicted phases of these elements, in the same method. Most of those were relaxed by a learned potential and then loosely by DFT, which in a few left the potential's cell as it was.", "In our tests the cohesive energies of 22 transition metals missed by 0.4 eV per atom on average, and a compound carries its elements' errors in proportion.", "A label such as Li1 counts that element's sites, in the structure's order.", "The formation energy is relative to bcc Li, fcc Pd (ferromagnetic in r²SCAN, unlike the real metal; the moments lower that metal by about 10 meV per Pd atom), rhombohedral Sb and O₂ molecules.", "Our list of phases has no other structure of this formula, so none was compared.", "Its gap is called direct or indirect in the zone of the magnetic cell, which is twice as large as the crystal's primitive cell and folds its bands.", "r²SCAN can choose the wrong magnetic order, or give one to a crystal that really has none."], "caution": "Some of these results are doubtful; see the notes after them.", "structure": {"cell": {"a": 5.177, "b": 9.153, "c": 5.118, "beta": 108.44}, "sites": [["Li", "2a", 0, 0, 0], ["Li", "2a", 0, 0.3165, 0], ["Li", "2a", 0, 0.6631, 0], ["Li", "2b", 0, 0.1613, 0.5], ["Pd", "2b", 0, 0.8301, 0.5], ["Sb", "2b", 0, 0.4984, 0.5], ["O", "4c", 0.2311, 0.4927, 0.2589], ["O", "4c", 0.2353, 0.6498, 0.7403], ["O", "4c", 0.2448, 0.3394, 0.7259]], "relaxed_in": "r²SCAN", "before_relaxation": {"source": "a calculated one from the Open Quantum Materials Database", "space_group": "C2", "cell": {"a": 5.17, "b": 9.121, "c": 5.087, "beta": 108.72}, "sites": [["Li", "2a", 0, 0, 0], ["Li", "2a", 0, 0.3186, 0], ["Li", "2a", 0, 0.6721, 0], ["Li", "2b", 0, 0.1645, 0.5], ["Pd", "2b", 0, 0.8335, 0.5], ["Sb", "2b", 0, 0.5019, 0.5], ["O", "4c", 0.23, 0.4968, 0.2529], ["O", "4c", 0.2414, 0.6538, 0.7444], ["O", "4c", 0.2454, 0.3409, 0.7311]]}}, "values": {"formation_energy_eV_per_atom": -1.711, "energy_above_hull_meV_per_atom": 51, "cohesive_energy_eV_per_atom": 4.21, "band_gap_eV": 0.69, "gap_is_direct": false, "least_direct_gap_eV": 0.79, "density_g_per_cm3": 5.08, "volume_Å3_per_atom": 9.58, "magnetic_order": "antiferromagnetic", "kind_of_order_is_decided_in_this_method": true, "net_moment_μB_per_formula_unit": 0.0, "formation_energy_with_spin_orbit_eV_per_atom": -1.708, "band_gap_with_spin_orbit_eV": 0.69, "dimensions_of_bonding": 3, "is_polar": true, "nearest_neighbours_Å": {"Sb–O": 1.97, "Pd–O": 2.01, "Li–O": 2.07}, "neighbours": {"Li1, Li3 and Li4": "6 O at 2.07 to 2.27 Å [LiO₆ octahedron, angles 82 to 98°]", "Li2": "6 O (2 at 2.18, 2 at 2.19 and 2 at 2.20 Å) [LiO₆ octahedron, angles 82 to 94°]", "Pd": "6 O (2 at 2.01, 2 at 2.14 and 2 at 2.18 Å) [PdO₆ octahedron, angles 82 to 94°]", "Sb": "6 O (2 at 1.97, 2 at 1.99 and 2 at 2.03 Å) [SbO₆ octahedron]", "O1, O2 and O3": "1 Sb at 1.97 to 2.03 Å, 1 Pd at 2.01 to 2.18 Å and 4 Li at 2.07 to 2.27 Å"}, "shortest_distances_of_other_pairs_Å": {"Li–Li": 2.9, "Li–Sb": 2.97, "Li–Pd": 2.98, "Pd–Sb": 3.01}, "lowest_mixture_of_other_formulas": [{"formula": "Li3SbO4", "space_group": "P2/c", "share_of_atoms": 0.667, "formation_energy_eV_per_atom": -2.022, "structure_is_from": "the Materials Project"}, {"formula": "Li2PdO3", "space_group": "C2/m", "share_of_atoms": 0.2, "formation_energy_eV_per_atom": -1.443, "structure_is_from": "the Materials Project"}, {"formula": "LiPd3O4", "space_group": "P-43n", "share_of_atoms": 0.133, "formation_energy_eV_per_atom": -0.94, "structure_is_by_analogy": true}], "energy_above_that_mixture_meV_per_atom": 51}, "notes_on_the_results": {"notes": ["Through their 6 O, Li1 to Li3 each share edges with 8 Li, 2 Pd and 2 Sb, and corners with 2 Li (Li–O–Li 172 to 173°), 2 Pd and 2 Sb. Through its 6 O, Li4 shares edges with 6 Li, 3 Pd and 3 Sb, and corners with 6 Li (Li–O–Li 172 to 173°). Through its 6 O, Pd shares edges with 9 Li and 3 Sb, and corners with 6 Li. Through its 6 O, Sb shares edges with 9 Li and 3 Pd, and corners with 6 Li.", "Without a U, the gap in r²SCAN of a compound with moments on an open d shell can be several times too narrow."]}, "run_times": {"relaxation_and_ground_state": ["The learned potential PET-MAD, first guess at the structure, which DFT may not use (12 atoms): 14 s on 4 vCPUs (Intel Xeon).", "r²SCAN single point, 5 runs (12 atoms): from 15 s (192 k-points, light settings) to 54 s (192 k-points, spin-polarised, light settings) on 4 vCPUs (Intel Xeon), summing to 2.5 min.", "r²SCAN single point, 9 runs (spin-polarised): from 16 s (24 atoms, 96 k-points, light settings) to 48 s (24 atoms, 168 k-points) on 16 vCPUs (Intel Xeon), summing to 3.7 min.", "r²SCAN relaxation (12 atoms, 192 k-points, spin-polarised, 9 steps): 27 s on 16 vCPUs (Intel Xeon).", "r²SCAN single point with band energies, 4 runs (24 atoms, spin-polarised): from 29 s (72 k-points, bands at 15 k-points) to 3.3 min (168 k-points, bands at 315 k-points) on 16 vCPUs (Intel Xeon), summing to 5.6 min.", "r²SCAN+SOC single point with band energies (24 atoms, 72 k-points, bands at 15 k-points): 20 s on 16 vCPUs (AMD EPYC).", "Together these used 2.9 vCPU-hours."]}}